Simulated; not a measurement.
{"subject": "A step of wet etching: the Si–Cl bond of SiH₃–Cl, attacked in water by OH⁻, with 3 further water molecules", "context": "The molecule can be a dissolved product of etching. The etchant is met in TMAH, KOH and ammonia baths. Clusters and etchants are crossed systematically, so this needn't be a workable etch, and one step's rate isn't a film's etch rate.", "cluster_smiles": "[SiH3:1][Cl:2]", "etchant_smiles": "[OH-:3]", "numbered_atoms": "1 is the centre, 2 leaves it, and 3 or an atom like it attacks. Protons on N, O, S and halogens are free to move, so the names are of the starting forms.", "total_charge": -1, "method": {"search": "A learned potential (OrbMol-v2), with a correction for the solvent that we fitted to DFT, searched at random for the complexes, intermediates and saddles, with protons passing directly or by way of the other molecules. It kept only paths on which the named etchant breaks the named bond, though a water may bind the centre too, and which leave the cluster's other bonds whole. So an attack by another of the molecules, on another bond or on a capping group may be faster. Most of that search ran on a quicker network that we taught to copy the potential, which then refined the lowest. All structures are closed shells, so no path by way of radicals, or of the solid's own electrons and holes, was searched.", "structures_and_vibrations": "B3LYP-D4 in PySCF, in a C-PCM continuum of water with SMD's radii (but at least 2 Å for metals), then converged the lowest candidates, followed each saddle downhill to both its ends by relaxations in short steps, and gave the vibrations, by differences of its forces. Its basis is def2-SVP on H to F, and def2-TZVP on heavier atoms without the main groups' f functions, with diffuse functions on N, chalcogens and halogens. Every structure, vibration and energy here is from DFT or beyond. ", "energies": "Final energies are single points by PySCF, in the def2-TZVPD basis with density fitting, in SMD's continuum of water at 25 °C, with SMD18's radii for Br and I and at least 2 Å for each metal. Elements past Kr have def2's scalar-relativistic core potentials, and there is no other relativity, no spin–orbit coupling and no counterpoise correction. The second continuum is C-PCM, with 1.2 times the van der Waals radii (1.32 Å for H, and at least 2.4 Å for metals) and no surface tensions. The values in a vacuum are on the same structures. There most ions with two or more negative charges don't bind their last electrons, which only the basis holds in. CCSD(T) is a composite estimate of its basis limit in a vacuum, with ωB97M-V's solvation energy added: Hartree–Fock in quadruple zeta, MP2's correlation extrapolated from triple and quadruple zeta (both by PySCF), and Psi4's DLPNO-CCSD(T) less its local MP2 in triple zeta, with its normal cut-offs, but for a tight one on pairs and looser ones on triples. The bases are jun-cc-pV(n+d)Z for H, B to F and Al to Cl, cc-pwCVnZ for the d block, and aug-cc-pwCVnZ less its highest diffuse shell for the heavier p block, with core potentials from Cu on. The d block's outer cores and the heavier p block's d shells are correlated, and other cores are frozen. On 14 small reactions of ours, the local approximation was 0.014 eV (0.6% of their mean size) from canonical CCSD(T) on average, and at most 0.04 eV (3%), and bound every complex a little too weakly.", "charges_and_bond_orders": "Charges, Wiberg's bond orders (both in intrinsic atomic orbitals) and frontier levels are ωB97M-V's in SMD. Atoms are numbered by their lines in that point's own structure, and angles are in degrees.", "free_energies": "A free energy adds to each method's energy the zero-point and thermal terms of a rigid rotor and harmonic oscillator, with Grimme's free-rotor entropy for soft modes, at 1 mol/L. Each state is the lowest arrangement that was found for it, with no symmetry number or entropy of conformers, so values are for one bond. Changes of conformer and of hydrogen bonds, the moves of protons away from an intermediate's centre or within the reactants' and products' complexes, and a metal's uptake of water are all taken to be fast.", "barriers_and_rates": "The barrier is the largest rise in free energy along the path, from the separate reactants, their complex, or any intermediate that is reached before that rise's top. B3LYP-D4, with estimated thermal terms, judges which minima off the path are so reached. But where such a minimum seemed deep enough to raise the barrier, and its way in lay within about 30 kJ/mol of that top, ωB97M-V at 25 °C settles it for all methods. Every method's barrier is along the path that is lowest by ωB97M-V, which needn't be its own lowest. Rates are Eyring's, with no tunnelling or recrossing. The continuum is that of pure water at 25 °C at every temperature, which is a rough stand-in for a hot or concentrated bath, and its own entropy is counted in the energy. Bringing molecules together costs a gas's entropy here, so a barrier from the separate reactants probably grows too fast with temperature, by roughly 15 kJ/mol in 100 K, and these rates give no reliable activation energy."}, "known_errors": "These calculations missed their check against measurements, in every method. On 31 measured rates of molecules in water, ωB97M-V's barriers are 13 kJ/mol (17%) off on average, which is over a hundredfold in rate. It orders 49 of 53 clearly different pairs of molecules' rates rightly, but its differences are about as far off as the measured ones are large. Against 19 etch rates of Si, Ge and their compounds, each taken as one site's barrier, it's 27 kJ/mol (30%) off, and orders only 16 of 21 clear pairs rightly, so it doesn't predict selectivities. Its 22 activation energies are 30 kJ/mol (51%) too low on average. No molecule tested an oxidation, fluoride's attack on Si, or any bond of Si or Ge but Si–O, and nothing tested HfO₂, ZrO₂, a low-k film or any III–V compound but AlN. Water's own path also runs in such a bath, so a barrier above water's doesn't mean that this etchant slows the step. In our own tests, three new searches in place of the one, with an earlier and less thorough way of following them up, moved 102 barriers by 4 kJ/mol (6%) on average, 13 of them by over 10, and by at most 26. Converging and vibrating the structures again in a triple-zeta basis on every atom moved 21 smaller cases' barriers by 1.2 kJ/mol (1.4%) on average, and by at most 4. The forces leave out the grid's response. Adding it, on a finer grid, moved 34 structures' free energies by 0.3 kJ/mol on average (0.4% of a typical barrier), and by at most 3.", "separate_reactants": {"about": "The zero of every level is the cluster alone at 1 mol/L, and the etchant together with its waters at 1 mol/L, each in the continuum.", "cluster": {"centre": "Si1", "centre's_charge": 0.82, "centre's_neighbours": [{"atoms": "Si1–Cl2", "group": "Cl, which leaves", "length_ang": 2.093, "bond_order": 0.86, "charge": -0.38, "hydrogen_bonds_accepted": 0}, {"atoms": "Si1–H3", "group": "H", "length_ang": 1.477, "bond_order": 0.93, "charge": -0.15, "angle_from_the_leaving_atom": 107}, {"atoms": "Si1–H4", "group": "H", "length_ang": 1.477, "bond_order": 0.93, "charge": -0.15, "angle_from_the_leaving_atom": 107}, {"atoms": "Si1–H5", "group": "H", "length_ang": 1.477, "bond_order": 0.93, "charge": -0.15, "angle_from_the_leaving_atom": 107}], "highest_filled_eV": -11.199, "lowest_empty_eV": 0.975}, "etchant_with_its_waters": {"molecules": "OH⁻ + 3 H₂O", "highest_filled_eV": -9.85}}, "mechanism": "direct: no adduct of the new group was found to lie on the path", "lowest_path_found": [{"point": "the reactants' complex", "molecules": "SiH₃Cl + OH⁻ + 3 H₂O", "free_energy_at_25_C_kJ_per_mol": {"ωB97M-V": 33.0, "PBE0-D3(BJ)": 32.6, "r²SCAN-D4": 32.2, "LC-ωPBE-D3(BJ)": 33.5, "CCSD(T)": 33.9, "ωB97M-V in C-PCM": 37.9}, "energy_without_thermal_terms_by_ωB97M-V_kJ_per_mol": -14.1, "centre": "Si1", "centre's_charge": 0.81, "centre's_neighbours": [{"atoms": "Si1–Cl2", "group": "Cl, which leaves", "length_ang": 2.096, "bond_order": 0.86, "charge": -0.38, "hydrogen_bonds_accepted": 0}, {"atoms": "Si1–H7", "group": "H", "length_ang": 1.478, "bond_order": 0.93, "charge": -0.14, "angle_from_the_leaving_atom": 107}, {"atoms": "Si1–H8", "group": "H", "length_ang": 1.475, "bond_order": 0.93, "charge": -0.14, "angle_from_the_leaving_atom": 107}, {"atoms": "Si1–H9", "group": "H", "length_ang": 1.475, "bond_order": 0.93, "charge": -0.15, "angle_from_the_leaving_atom": 107}]}, {"point": "held point 1", "what": "No lower saddle was found for this part, in which Si1–O6 forms, Si1–Cl2 breaks and H16 moves from O6 to O3. In its place this is the structure relaxed with Si1–O6 held apart, from which DFT falls to the bonded side when it's let go.", "force_left_on_that_bond_eV_per_ang": 0.08, "free_energy_at_25_C_kJ_per_mol": {"ωB97M-V": 30.3, "PBE0-D3(BJ)": 30.8, "r²SCAN-D4": 29.4, "LC-ωPBE-D3(BJ)": 31.6, "CCSD(T)": 31.7, "ωB97M-V in C-PCM": 33.7}, "energy_without_thermal_terms_by_ωB97M-V_kJ_per_mol": -17.1, "note": "By ωB97M-V, with the thermal terms, it lies under a neighbouring minimum, and so is no barrier from that side.", "centre": "Si1", "centre's_charge": 0.8, "centre's_neighbours": [{"atoms": "Si1–Cl2", "group": "Cl, which leaves", "length_ang": 2.103, "bond_order": 0.84, "charge": -0.39, "hydrogen_bonds_accepted": 0}, {"atoms": "Si1–O6", "group": "OH₂", "length_ang": 3.367, "bond_order": 0.03, "charge": -0.88, "hydrogen_bonds_accepted": 0, "angle_from_the_leaving_atom": 175}, {"atoms": "Si1–H7", "group": "H", "length_ang": 1.473, "bond_order": 0.93, "charge": -0.15, "angle_from_the_leaving_atom": 106}, {"atoms": "Si1–H8", "group": "H", "length_ang": 1.474, "bond_order": 0.93, "charge": -0.15, "angle_from_the_leaving_atom": 106}, {"atoms": "Si1–H9", "group": "H", "length_ang": 1.477, "bond_order": 0.93, "charge": -0.15, "angle_from_the_leaving_atom": 107}], "other_imaginary_modes_counted_as_real_per_cm": ["30i"]}, {"point": "the products' complex", "molecules": "SiH₄O + Cl⁻ + 3 H₂O", "free_energy_at_25_C_kJ_per_mol": {"ωB97M-V": -91.0, "PBE0-D3(BJ)": -85.2, "r²SCAN-D4": -89.5, "LC-ωPBE-D3(BJ)": -81.3, "CCSD(T)": -91.9, "ωB97M-V in C-PCM": -102.2}, "energy_without_thermal_terms_by_ωB97M-V_kJ_per_mol": -155.0, "centre": "Si1", "centre's_charge": 1.04, "centre's_neighbours": [{"atoms": "Si1–Cl2", "group": "Cl, which leaves", "length_ang": 5.833, "bond_order": 0, "charge": -0.79, "hydrogen_bonds_accepted": 3}, {"atoms": "Si1–O5", "group": "OH", "length_ang": 1.655, "bond_order": 0.75, "charge": -0.89, "hydrogen_bonds_accepted": 2}, {"atoms": "Si1–H7", "group": "H", "length_ang": 1.485, "bond_order": 0.91, "charge": -0.19}, {"atoms": "Si1–H8", "group": "H", "length_ang": 1.485, "bond_order": 0.91, "charge": -0.19}, {"atoms": "Si1–H9", "group": "H", "length_ang": 1.48, "bond_order": 0.93, "charge": -0.17}]}], "barrier": {"at_25_C_kJ_per_mol": {"ωB97M-V": 33.0, "PBE0-D3(BJ)": 32.6, "r²SCAN-D4": 32.2, "LC-ωPBE-D3(BJ)": 33.5, "CCSD(T)": 33.9, "ωB97M-V in C-PCM": 37.9}, "range_over_the_methods_kJ_per_mol": 5.7, "that_range_as_percent_of_ωB97M-V's_barrier": 17, "by_ωB97M-V_it_runs": "from the separate reactants to the reactants' complex", "its_parts_by_ωB97M-V_kJ_per_mol": {"energy_in_a_vacuum": -23.7, "the_continuum": 9.5, "zero_point_energy": 5.1, "thermal_enthalpy": 3.3, "minus_T_times_entropy": 38.8}, "the_same_rise_by_the_structures'_B3LYP-D4_kJ_per_mol": 35.4}, "rates": [{"celsius": 25, "barrier_by_ωB97M-V_kJ_per_mol": 33.0, "log10_of_the_rate_per_second_with_1_mol_per_L_of_etchant": {"ωB97M-V": 7.0, "PBE0-D3(BJ)": 7.1, "r²SCAN-D4": 7.2, "LC-ωPBE-D3(BJ)": 6.9, "CCSD(T)": 6.9, "ωB97M-V in C-PCM": 6.2}}, {"celsius": 80, "barrier_by_ωB97M-V_kJ_per_mol": 40.7, "log10_of_the_rate_per_second_with_1_mol_per_L_of_etchant": {"ωB97M-V": 6.8, "PBE0-D3(BJ)": 6.9, "r²SCAN-D4": 7.0, "LC-ωPBE-D3(BJ)": 6.8, "CCSD(T)": 6.7, "ωB97M-V in C-PCM": 6.1}}], "net_reaction": {"about": "That bond's reaction with the neutral reagent, between separate molecules in the continuum with no explicit water, each at 1 mol/L but for water, which is pure. Against eight measured equilibria, ωB97M-V's net reactions are 28 kJ/mol (109%) too favourable for the four in which HF replaces a borate's OH, and 6 (47%) off on average for the rest.", "smiles": "O + [SiH3]Cl >> Cl + O[SiH3]", "free_energy_at_25_C_kJ_per_mol": {"ωB97M-V": 5.7, "PBE0-D3(BJ)": 11.2, "r²SCAN-D4": 5.7, "LC-ωPBE-D3(BJ)": 7.2, "CCSD(T)": 6.6, "ωB97M-V in C-PCM": -0.5}, "energy_without_thermal_terms_by_ωB97M-V_kJ_per_mol": 18.9}, "other_saddles_or_held_points": {"about": "These are the structures' own B3LYP-D4 energies, with no thermal terms, above the reactants' complex. None is on the paths above.", "list": [{"between": ["the products' complex", "an adduct"], "is_a_saddle": true, "energy_kJ_per_mol": -27.1, "changing_bonds_ang": ["Si–Cl 2.45", "O–H 1.46", "O–H 1.11", "O–H 1.05", "O–H 1.35"]}, {"between": ["the reactants' complex", "an adduct"], "is_a_saddle": false, "energy_kJ_per_mol": -0.8, "changing_bonds_ang": ["Si–O 3.37"]}]}, "starts_in_the_search": 9447, "doubts": ["Some of these results are doubtful; see the notes after them."], "series": ["Si–Cl, with H or SiH₃ on the centre, in which what changes is the number of SiH₃ groups on the centre", "SiH₃–Cl with each etchant"], "structures_ang": {"the separate cluster": ["Si 0.139 -0.053 -0.041", "Cl -1.748 0.661 0.515", "H 0.521 0.638 -1.290", "H 1.072 0.264 1.060", "H 0.016 -1.511 -0.244"], "the reactants' complex": ["Si -1.068 1.119 1.610", "Cl -2.826 0.517 0.641", "O 0.936 -0.806 -1.165", "O 2.539 0.061 0.700", "O -0.838 -2.448 -0.188", "O -0.314 1.156 -2.351", "H -1.477 1.939 2.770", "H -0.360 -0.103 2.036", "H -0.282 1.909 0.644", "H 1.459 -1.279 -1.829", "H 2.204 -0.323 1.523", "H 1.914 -0.291 -0.024", "H -1.663 -1.942 -0.165", "H -0.150 -1.806 -0.580", "H -0.257 1.900 -1.735", "H 0.183 0.397 -1.887"], "held point 1": ["Si 1.455 1.603 0.135", "Cl 1.326 3.576 0.850", "O -1.004 -1.424 -0.013", "O -2.011 -0.137 -2.055", "O -1.566 0.213 1.937", "O 1.469 -1.634 -0.793", "H 0.263 1.384 -0.704", "H 1.489 0.730 1.323", "H 2.705 1.520 -0.648", "H -1.419 -2.289 0.110", "H -1.481 0.673 -2.094", "H -1.630 -0.651 -1.265", "H -0.768 0.263 2.482", "H -1.335 -0.447 1.197", "H 2.000 -1.801 -0.002", "H 0.507 -1.580 -0.459"], "the products' complex": ["Si 1.403 0.356 2.063", "Cl -1.848 -0.330 -2.732", "O 0.960 1.062 -2.018", "O 0.018 -2.226 -0.923", "O 0.578 0.098 0.651", "O -1.961 0.700 0.214", "H 0.789 -0.397 3.186", "H 1.422 1.799 2.414", "H 2.785 -0.123 1.833", "H 0.988 0.783 -1.081", "H 0.330 -1.526 -0.316", "H -0.576 -1.740 -1.534", "H -2.030 0.375 -0.719", "H 0.115 0.677 -2.337", "H -0.392 0.344 0.581", "H -2.579 0.148 0.718"]}, "notes_on_the_results": {"doubts": ["The highest point of the climb is the reactants' complex, and no saddle, so the barrier is only a rough one."]}, "run_times": ["search by a learned potential (OrbMol-v2) plus a model of solvation, 2 runs (11 to 16 atoms): 298 to 1,117 s each on 16 vCPUs (AMD EPYC).", "convergence of saddles, with the descents to their ends, by B3LYP-D4 in C-PCM water, in PySCF, 3 runs (16 atoms): 224 to 307 s each on 4 vCPUs (AMD EPYC).", "relaxation of the lowest candidates by B3LYP-D4 in C-PCM water, in PySCF, 7 runs (2 to 16 atoms): 16 to 321 s each on 4 vCPUs (AMD EPYC, Intel Xeon).", "vibrations by B3LYP-D4 in C-PCM water, in PySCF, 3 runs (16 atoms): 135 to 194 s each on 16 vCPUs (AMD EPYC).", "def2-TZVPD single points in PySCF, in four functionals in SMD water, and in ωB97M-V also in C-PCM and a vacuum, 10 runs (2 to 16 atoms): 9 to 232 s each on 4 vCPUs (AMD EPYC, Intel Xeon).", "search by a learned potential (OrbMol-v2) plus a model of solvation, 4 runs (2 to 6 atoms): 9 to 18 s each on 4 vCPUs (AMD EPYC).", "vibrations by B3LYP-D4 in C-PCM water, in PySCF, 5 runs (2 to 11 atoms): 7 to 101 s each on 4 vCPUs (AMD EPYC)."]}